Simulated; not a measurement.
{"formula": "SrSnS2F", "space_group": "P4/nmm", "property": "relaxed structure and formation energy", "method": {"name": "r²SCAN", "program": "dft", "known_error": "On compounds other than oxides and halides in our tests, it missed measured formation enthalpies by 0.06 eV per atom and volumes by 1.6% on average. Its competing phases and elements may have used any of our builds. Put on one zero, their energies agreed within 0.13 meV per atom in nine of ten, but about one magnetic run in fifty ended in another state."}, "notes": ["A learned potential took the relaxation's first steps, and DFT finished it. No distortion of lower symmetry was looked for, except any that an order of spins or orbitals brings, so the crystal may be unstable against one.", "The values with spin–orbit coupling rest on a further run, with no atom moved. All the others leave it out.", "The hull is built from a list of measured and predicted phases of these elements, in the same method. Most of those were relaxed by a learned potential and then loosely by DFT, which in a few left the potential's cell as it was.", "The states at the Fermi level are averaged over about 0.1 eV.", "A label such as S1 counts that element's sites, in the structure's order.", "Our list of phases has no other structure of this formula, so none was compared."], "structure": {"origin_choice": 2, "cell": {"a": 3.918, "c": 13.925}, "sites": [["Sr", "2c", 0.25, 0.25, 0.1066], ["Sn", "2c", 0.25, 0.25, 0.6264], ["S", "2c", 0.25, 0.25, 0.3997], ["S", "2c", 0.25, 0.25, 0.7994], ["F", "2a", 0.75, 0.25, 0]], "relaxed_in": "r²SCAN", "before_relaxation": {"source": "a calculated one from the Alexandria database", "space_group": "P4/nmm", "origin_choice": 2, "cell": {"a": 3.971, "c": 13.87}, "sites": [["Sr", "2c", 0.25, 0.25, 0.1083], ["Sn", "2c", 0.25, 0.25, 0.6221], ["S", "2c", 0.25, 0.25, 0.4003], ["S", "2c", 0.25, 0.25, 0.7978], ["F", "2a", 0.75, 0.25, 0]]}}, "values": {"formation_energy_eV_per_atom": -1.961, "energy_above_hull_meV_per_atom": 81, "cohesive_energy_eV_per_atom": 4.33, "band_gap_eV": 0.0, "states_at_fermi_level_per_eV_per_atom": 0.18, "unenhanced_sommerfeld_coefficient_mJ_per_K2_per_mol_of_atoms": 0.42, "density_g_per_cm3": 4.5, "volume_Å3_per_atom": 21.38, "magnetic_order": "none", "formation_energy_with_spin_orbit_eV_per_atom": -1.957, "band_gap_with_spin_orbit_eV": 0.0, "states_at_fermi_level_with_spin_orbit_per_eV_per_atom": 0.18, "dimensions_of_bonding": 3, "is_polar": false, "nearest_neighbours_Å": {"Sn–S": 2.41, "Sr–F": 2.46}, "neighbours": {"Sr": "4 F at 2.46 Å and 4 S at 3.06 Å", "Sn": "6 S (1 at 2.41, 4 at 2.79 and 1 at 3.16 Å)", "S1": "5 Sn (4 at 2.79 and 1 at 3.16 Å)", "S2": "1 Sn at 2.41 Å and 4 Sr at 3.06 Å", "F": "4 Sr at 2.46 Å"}, "shortest_distances_of_other_pairs_Å": {"Sr–Sr": 3.92, "Sn–Sn": 3.92}, "lowest_mixture_of_other_formulas": [{"formula": "Sr2SnS3F2", "space_group": "Pnma", "share_of_atoms": 0.8, "formation_energy_eV_per_atom": -2.43, "structure_is_from": "the Materials Project"}, {"formula": "SnS", "space_group": "Pnma", "share_of_atoms": 0.2, "formation_energy_eV_per_atom": -0.488, "structure_is_from": "the Materials Project"}], "energy_above_that_mixture_meV_per_atom": 81}, "notes_on_the_results": {"notes": ["Through its 4 S and 4 F, Sr shares faces with 4 Sr, edges with 4 Sr, and corners with 4 Sr and 4 Sn. Through its 6 S, Sn shares edges with 8 Sn, and corners with 4 Sr and 4 Sn (Sn–S–Sn 165°).", "The formation energy is relative to fcc Sr (ferromagnetic in r²SCAN, unlike the real metal; the moments lower that metal by about 8 meV per Sr atom), grey Sn, orthorhombic S₈ and F₂ molecules.", "No moments survive from a start with parallel spins."]}, "run_times": {"relaxation_and_ground_state": ["The learned potential PET-MAD, first guess at the structure, which DFT may not use (10 atoms): 19 s on 4 vCPUs (AMD EPYC).", "r²SCAN single point, 3 runs (10 atoms): from 10 s (243 k-points, light settings) to 15 s (243 k-points, spin-polarised, light settings) on 4 vCPUs (AMD EPYC), summing to 39 s.", "r²SCAN relaxation, 2 runs (10 atoms): 11 s (196 k-points, 8 steps) and 18 s (400 k-points, 7 steps) on 16 vCPUs (AMD EPYC).", "r²SCAN single point with band energies (10 atoms, 196 k-points, bands at 123 k-points): 8 s on 16 vCPUs (AMD EPYC).", "r²SCAN single point with density of states (10 atoms, 128 k-points, 1,024-point k-mesh for the density of states): 25 s on 4 vCPUs (AMD EPYC).", "r²SCAN+SOC single point with density of states (10 atoms, 128 k-points, 1,024-point k-mesh for the density of states): 37 s on 16 vCPUs (AMD EPYC).", "Together these used 25 vCPU-minutes."]}}